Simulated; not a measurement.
{"formula": "BaYAgS3", "space_group": "Cmcm", "property": "relaxed structure and formation energy", "method": {"name": "r²SCAN", "program": "dft", "known_error": "On compounds other than oxides and halides in our tests, it missed measured formation enthalpies by 0.06 eV per atom and volumes by 1.6% on average. Its competing phases and elements may have used any of our builds. Put on one zero, their energies agreed within 0.13 meV per atom in nine of ten, but about one magnetic run in fifty ended in another state."}, "notes": ["A learned potential took the relaxation's first steps, and DFT finished it. No distortion of lower symmetry was looked for, except any that an order of spins or orbitals brings, so the crystal may be unstable against one.", "The hull is built from a list of measured and predicted phases of these elements, in the same method. Most of those were relaxed by a learned potential and then loosely by DFT, which in a few left the potential's cell as it was.", "In our tests the cohesive energies of 22 transition metals missed by 0.4 eV per atom on average, and a compound carries its elements' errors in proportion.", "A label such as S1 counts that element's sites, in the structure's order.", "r²SCAN puts Cu's and Ag's filled d levels too high, so such a compound's gap is typically 0.6 to 1.1 eV too narrow, and can close."], "structure": {"cell": {"a": 4.129, "b": 13.731, "c": 10.35}, "sites": [["Ag", "4c", 0, 0.4682, 0.25], ["Ba", "4c", 0, 0.7462, 0.25], ["Y", "4a", 0, 0, 0], ["S", "4c", 0, 0.076, 0.25], ["S", "8f", 0, 0.3666, 0.05]], "relaxed_in": "r²SCAN", "before_relaxation": {"source": "a calculated one from the Open Quantum Materials Database", "space_group": "Pnma", "cell": {"a": 10.383, "b": 4.143, "c": 13.776}, "sites": [["Ag", "4c", 0.2429, 0.25, 0.2191], ["Ba", "4c", 0.2546, 0.25, 0.4969], ["Y", "4c", 0.0076, 0.25, 0.749], ["S", "4c", 0.0427, 0.25, 0.1171], ["S", "4c", 0.257, 0.25, 0.8271], ["S", "4c", 0.4425, 0.25, 0.1158]]}}, "values": {"formation_energy_eV_per_atom": -1.905, "energy_above_hull_meV_per_atom": 0, "cohesive_energy_eV_per_atom": 4.89, "band_gap_eV": 1.99, "gap_is_direct": false, "least_direct_gap_eV": 2.24, "density_g_per_cm3": 4.87, "volume_Å3_per_atom": 24.45, "magnetic_order": "none", "dimensions_of_bonding": 3, "is_polar": false, "nearest_neighbours_Å": {"Ag–S": 2.5, "Y–S": 2.79, "Ba–S": 3.12}, "neighbours": {"Ag": "4 S (2 at 2.50 and 2 at 2.54 Å) and 4 Y at 3.34 Å [AgS₄ tetrahedron]", "Ba": "8 S (2 at 3.12, 4 at 3.36 and 2 at 3.47 Å)", "Y": "6 S (2 at 2.79 and 4 at 2.81 Å) and 4 Ag at 3.34 Å [YS₆ octahedron, angles 85 to 95°]", "S1": "2 Ag at 2.54 Å, 2 Y at 2.79 Å and 2 Ba at 3.12 Å", "S2": "1 Ag at 2.50 Å, 2 Y at 2.81 Å and 3 Ba (2 at 3.36 and 1 at 3.47 Å)"}, "shortest_distances_of_other_pairs_Å": {"Ag–Ba": 3.68}, "lowest_mixture_of_other_formulas": [{"formula": "BaY2S4", "space_group": "Pnma", "share_of_atoms": 0.467, "formation_energy_eV_per_atom": -2.488, "structure_is_from": "the Materials Project"}, {"formula": "Ba2YAg5S6", "space_group": "C2/m", "share_of_atoms": 0.467, "formation_energy_eV_per_atom": -1.242, "structure_is_from": "the Materials Project"}, {"formula": "BaS", "space_group": "Fm-3m", "share_of_atoms": 0.067, "formation_energy_eV_per_atom": -2.428, "structure_is_from": "the Materials Project"}], "energy_above_that_mixture_meV_per_atom": -3}, "notes_on_the_results": {"notes": ["The crystal's relaxation began in space group Pnma with 24 atoms in the primitive cell, and ended within 0.03 Å of the higher symmetry of space group Cmcm.", "Through its 4 S, Ag shares edges with 3 Ba and 4 Y, and corners with 2 Ag (Ag–S–Ag 109°) and 4 Ba. Through its 8 S, Ba shares faces with 2 Ba, edges with 3 Ag, 4 Ba and 6 Y, and corners with 4 Ag and 4 Y. Through its 6 S, Y shares edges with 4 Ag, 6 Ba and 2 Y, and corners with 4 Ba and 2 Y (Y–S–Y 136°).", "The formation energy is relative to fcc Ag, bcc Ba, hcp Y (ferromagnetic in r²SCAN, unlike the real metal; the moments lower that metal by about 40 meV per Y atom) and orthorhombic S₈.", "Another structure of this formula, one built by analogy with a form of BaTbAgS₃, in space group C2/m, lies 12 meV per atom above the crystal.", "The relaxed crystal is itself among the listed phases, one from OQMD.", "No moments survive from a start with parallel spins.", "The band gap is indirect, from Γ to the zone-boundary point k = (0, 1, 0). The least direct gap lies at the zone-boundary point k = (0, 1, 0). Here k is in the reciprocal axes of the conventional cell."]}, "run_times": {"relaxation_and_ground_state": ["The learned potential PET-MAD, first guess at the structure, which DFT may not use (24 atoms): 23 s on 4 vCPUs (Intel Xeon).", "r²SCAN single point, 3 runs: from 14 s (12 atoms, 48 k-points, spin-polarised) to 26 s (24 atoms, 20 k-points, spin-polarised) on 4 vCPUs (AMD EPYC), summing to 55 s.", "r²SCAN relaxation, 3 runs (24 atoms): from 12 s (20 k-points, 3 steps) to 17 s (72 k-points, 2 steps) on 16 vCPUs (AMD EPYC), summing to 45 s.", "r²SCAN relaxation (12 atoms, 48 k-points, 2 steps): 12 s on 4 vCPUs (AMD EPYC).", "r²SCAN single point with band energies, 2 runs (12 atoms, 48 k-points): 9 s (bands at 8 k-points) and 19 s (bands at 52 k-points) on 4 vCPUs (AMD EPYC).", "Together these used 20 vCPU-minutes."]}}